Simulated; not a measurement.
{"material": "amorphous SiO₂/largely crystalline HfO₂ with an oxide layer of 50% Al and 50% Na", "family": "dipole layers between amorphous silica and largely crystalline hafnia", "design": {"dopant": "Na", "codopant": "Al", "share": 50}, "added_cations_1e14_per_cm2": {"Al": 3.63, "Na": 3.63}, "method": "Learned potentials made this structure. NEP89 quenched the two films, and PET-MAD relaxed them, and then, with every mass set to 25 u, melted the middle of the stack at 5000 K, held it at 3200 K for 4.5 ps, cooled it to 1400 K in 9 ps and then to 100 K, and relaxed it. r²SCAN at 500 eV (PAW, Γ point, dipole correction) then relaxed it for up to 12 steps, towards 0.12 eV/Å. Atoms tagged 0 stayed where the potentials put them, and those tagged 2 moved as one body. The undoped stacks' and crystalline oxides' values were calculated beforehand in the DFT code, with the same PAW files. A threshold shift is the vacuum step of a blank, which is the same stack with a layer of HfO₂, less this stack's.", "check_against_measurements": "This method missed its check: for six elements, differences between mean shifts were 0.32 V off, where 0.25 was allowed and predicting no change gives 0.44. That supports a large change's direction, and not its size. The other quantities are unchecked. Measured with Al alone, in other stacks: +40 mV for each 10¹⁴/cm² (Suarez-Segovia et al., IEEE Electron Device Letters), and +0.12 V for 0.56 nm of its oxide (Zheng et al., IEEE Transactions on Electron Devices, 2022). No measured shift was compared for Na.", "limits": "There is no silicon channel, gate metal or fixed charge, and the layer was put at the interface by hand. The potentials have no explicit long-range electrostatics. PET-MAD's energies favour large dipoles more than r²SCAN's do, so it probably exaggerates differences between layers. The slab's free faces can set its gap. The melt's height is fixed by an assumed volume for each oxide, which the added thickness mostly repeats.", "note": "This is one small glass. Its step scatters from glass to glass by 0.6 to 1.2 V, depending on the layer, so only the mean of many is a prediction. A state's shares are as the DFT code divides it among the atoms, and another division would give other shares.", "zero_of_the_shifts": "The blank only adds HfO₂ to HfO₂, which should shift nothing, yet its vacuum step lies 0.26 ± 0.05 V from that of the stack with no layer, for an unknown cause. So the zero of these shifts is unsure by about that much, and those from the blank were mostly more negative than the measured ones.", "threshold_shift_of_all_cells_V": {"mean": -0.811, "standard_error": 0.077, "cells": 125, "mean_from_the_stack_with_no_layer": -0.545}, "r2SCAN": {"vacuum_step_hafnia_less_silica_eV": -0.737, "slab_gap_eV": 4.42, "highest_filled_state_shares": {"O": 0.95, "Si": 0.0, "Hf": 0.04, "Al": 0.0, "Na": 0.01}, "lowest_empty_state_shares": {"O": 0.39, "Si": 0.0, "Hf": 0.61, "Al": 0.0, "Na": 0.0}, "threshold_shift_V": -1.187, "largest_force_left_eV_per_angstrom": 0.282, "dopants": {"Al": {"effective_coordination_number": 3.95, "oxygen_bond_angstrom": 1.775, "share_of_its_oxygens_on_Si": 0.38, "share_of_its_oxygens_on_Hf": 0.54}, "Na": {"effective_coordination_number": 4.25, "oxygen_bond_angstrom": 2.412, "share_of_its_oxygens_on_Si": 0.61, "share_of_its_oxygens_on_Hf": 0.5}}, "Si_O_Si_bridges": 44, "oxygens_on_one_Si": 8, "O_O_bonds": 0}, "structure_from_the_learned_potentials": {"cell_angstrom": [10.5, 10.5, 28.0], "elements": "O O O O O Si O Si O O O O Si O Si O Si O Si O O O O Si O Si Si Si O Si O O O Si O Si Si O Si Si O O Si O O Si O Si O O O O O O O Si Si O O O O Si O O O O O O Si O O Si O O O O Hf O Hf Hf Hf Hf O O O O O O O Hf O O O O O O Hf O Hf Hf O O O O O O Hf O O O O Hf O Hf O O O Hf O Hf O O O O Hf O O O O O Hf Hf Hf O O Hf Hf O O Hf O Hf Hf Hf O Al Al O Na O Na O Na Al O O Al O O Na", "tags": "1110100010101001100111111110100100011111110100100011001110100000010000101121112222212122212111212212111121221121212122222211221222121111121121121111111111111111", "positions_angstrom": [[4.47, 1.745, 10.276], [2.425, 7.609, 9.634], [5.819, 5.536, 11.222], [7.817, 4.798, 7.847], [1.238, 5.317, 10.64], [1.522, 1.25, 6.096], [5.402, 3.393, 7.59], [4.64, 0.647, 6.228], [6.108, 1.88, 15.323], [2.52, 8.545, 5.276], [3.995, 4.635, 9.618], [1.077, 5.396, 6.577], [4.44, 0.432, 9.308], [9.558, 6.74, 7.808], [8.636, 4.002, 6.691], [7.731, 9.248, 9.078], [2.001, 6.721, 10.907], [3.071, 0.876, 5.982], [10.462, 2.067, 8.45], [8.076, 2.881, 13.672], [9.696, 8.912, 13.078], [7.633, 6.634, 9.736], [5.918, 1.906, 12.614], [0.109, 4.154, 10.587], [0.593, 2.869, 9.714], [0.202, 9.062, 11.839], [6.952, 1.705, 13.93], [1.106, 8.886, 5.994], [7.96, 5.984, 12.416], [4.436, 5.568, 5.595], [0.708, 10.421, 5.534], [3.387, 1.215, 12.627], [4.964, 9.688, 5.594], [10.241, 6.297, 6.389], [1.336, 2.779, 5.491], [6.798, 9.402, 10.452], [4.306, 5.041, 11.145], [7.818, 0.097, 11.006], [4.49, 2.118, 11.879], [8.874, 10.194, 9.784], [3.351, 6.238, 11.66], [9.396, 4.842, 9.789], [2.011, 4.146, 6.123], [10.038, 9.234, 10.367], [1.316, 8.785, 7.62], [4.153, 4.334, 8.075], [2.611, 2.228, 15.856], [5.995, 3.208, 6.066], [0.04, 7.7, 5.611], [4.352, 5.691, 7.216], [1.039, 7.639, 11.84], [9.394, 0.968, 8.974], [7.597, 3.036, 5.96], [9.241, 5.176, 5.722], [2.98, 10.218, 9.195], [1.914, 0.675, 13.037], [7.075, 6.596, 11.278], [9.753, 3.099, 7.432], [6.651, 8.159, 11.47], [5.626, 4.54, 5.201], [3.855, 8.33, 7.515], [4.02, 8.399, 5.886], [4.667, 7.1, 5.149], [5.421, 1.825, 5.462], [1.115, 1.322, 7.642], [5.312, 9.844, 10.107], [2.792, 3.655, 7.476], [5.012, 0.698, 7.812], [2.661, 8.774, 8.538], [3.067, 4.83, 5.081], [4.12, 3.693, 12.019], [8.626, 5.834, 8.777], [4.261, 0.747, 17.408], [4.026, 5.937, 17.217], [2.401, 2.085, 22.917], [3.053, 8.902, 16.772], [3.981, 9.56, 18.665], [5.73, 8.613, 18.512], [7.651, 8.483, 22.49], [2.399, 5.897, 21.395], [0.65, 8.484, 22.493], [0.651, 3.233, 22.492], [7.651, 7.01, 21.102], [9.46, 0.317, 19.156], [0.65, 9.735, 20.908], [0.916, 0.076, 17.323], [0.651, 1.762, 21.103], [5.902, 7.338, 22.916], [0.651, 4.484, 20.91], [2.399, 6.978, 17.451], [9.398, 9.777, 22.864], [1.74, 7.153, 15.261], [2.739, 3.307, 18.745], [0.409, 7.933, 17.255], [9.399, 2.085, 22.916], [8.074, 2.686, 17.747], [4.151, 8.483, 22.494], [7.649, 1.76, 21.102], [6.18, 1.662, 17.387], [5.9, 5.896, 21.394], [0.41, 2.534, 17.996], [5.647, 3.442, 18.097], [5.966, 5.643, 19.355], [7.628, 5.716, 17.099], [2.4, 7.336, 22.919], [8.961, 8.296, 18.628], [5.899, 0.647, 21.392], [9.4, 7.336, 22.918], [6.05, 0.645, 19.265], [2.457, 0.41, 19.345], [4.148, 4.483, 20.911], [0.396, 9.277, 18.865], [7.65, 9.734, 20.907], [1.262, 9.14, 15.696], [4.148, 9.733, 20.909], [7.576, 0.242, 13.898], [2.398, 9.778, 22.867], [2.4, 0.648, 21.393], [0.651, 7.011, 21.104], [9.4, 0.648, 21.391], [5.9, 2.087, 22.917], [5.9, 4.528, 22.869], [7.855, 8.253, 15.436], [9.454, 5.203, 19.145], [7.65, 3.232, 22.493], [4.15, 1.761, 21.104], [1.133, 5.259, 17.027], [4.15, 7.009, 21.106], [7.648, 4.484, 20.91], [2.397, 4.528, 22.87], [7.548, 4.507, 18.63], [9.4, 5.897, 21.394], [7.406, 9.586, 18.836], [10.045, 2.345, 15.429], [7.661, 0.212, 17.15], [2.365, 1.66, 17.757], [4.247, 4.744, 18.746], [9.4, 4.526, 22.866], [2.318, 8.34, 19.052], [9.512, 1.24, 17.083], [5.901, 9.778, 22.866], [0.788, 4.339, 18.787], [8.827, 7.236, 16.76], [4.15, 3.232, 22.494], [0.751, 4.287, 14.327], [9.86, 3.028, 13.628], [8.627, 9.483, 14.435], [2.184, 10.203, 14.286], [9.926, 6.479, 12.997], [9.889, 10.046, 15.547], [7.646, 3.748, 11.589], [2.33, 5.742, 19.264], [4.231, 0.271, 15.145], [1.25, 2.747, 15.036], [1.224, 10.316, 11.871], [9.987, 3.703, 11.987], [0.736, 5.697, 15.373], [9.617, 6.238, 15.232], [0.958, 1.923, 13.43], [7.424, 5.474, 14.627]]}, "structure_after_r2SCAN": {"cell_angstrom": [10.5, 10.5, 28.0], "elements": "O O O O O Si O Si O O O O Si O Si O Si O Si O O O O Si O Si Si Si O Si O O O Si O Si Si O Si Si O O Si O O Si O Si O O O O O O O Si Si O O O O Si O O O O O O Si O O Si O O O O Hf O Hf Hf Hf Hf O O O O O O O Hf O O O O O O Hf O Hf Hf O O O O O O Hf O O O O Hf O Hf O O O Hf O Hf O O O O Hf O O O O O Hf Hf Hf O O Hf Hf O O Hf O Hf Hf Hf O Al Al O Na O Na O Na Al O O Al O O Na", "tags": "1110100010101001100111111110100100011111110100100011001110100000010000101121112222212122212111212212111121221121212122222211221222121111121121121111111111111111", "positions_angstrom": [[4.723, 1.758, 10.195], [2.546, 7.621, 9.646], [5.85, 5.608, 11.153], [7.817, 4.798, 7.847], [1.33, 5.338, 10.34], [1.522, 1.25, 6.096], [5.402, 3.393, 7.59], [4.64, 0.647, 6.228], [6.622, 1.978, 15.223], [2.52, 8.545, 5.276], [4.028, 4.591, 9.624], [1.077, 5.396, 6.577], [4.497, 0.41, 9.306], [9.558, 6.74, 7.808], [8.636, 4.002, 6.691], [7.791, 9.22, 9.08], [2.07, 6.674, 10.849], [3.071, 0.876, 5.982], [10.462, 2.067, 8.45], [8.577, 2.527, 13.424], [9.807, 8.908, 12.992], [7.731, 6.653, 9.809], [6.205, 1.851, 12.574], [0.191, 4.207, 10.523], [0.581, 2.842, 9.731], [0.321, 9.023, 11.786], [7.334, 1.563, 13.82], [1.106, 8.886, 5.994], [7.891, 6.047, 12.562], [4.436, 5.568, 5.595], [0.708, 10.421, 5.534], [3.691, 1.094, 12.419], [4.964, 9.688, 5.594], [10.241, 6.297, 6.389], [1.336, 2.779, 5.491], [6.853, 9.4, 10.449], [4.386, 4.995, 11.14], [7.885, 0.081, 10.999], [4.793, 2.075, 11.805], [8.933, 10.177, 9.776], [3.349, 6.117, 11.682], [9.4, 4.818, 9.784], [2.011, 4.146, 6.123], [10.151, 9.267, 10.32], [1.316, 8.785, 7.62], [4.153, 4.334, 8.075], [3.148, 2.223, 15.614], [5.995, 3.208, 6.066], [0.04, 7.7, 5.611], [4.352, 5.691, 7.216], [1.076, 7.548, 11.78], [9.39, 0.961, 8.94], [7.597, 3.036, 5.96], [9.241, 5.176, 5.722], [3.016, 10.224, 9.194], [2.223, 0.621, 12.892], [7.108, 6.633, 11.334], [9.753, 3.099, 7.432], [6.684, 8.191, 11.498], [5.626, 4.54, 5.201], [3.855, 8.33, 7.515], [4.02, 8.399, 5.886], [4.667, 7.1, 5.149], [5.421, 1.825, 5.462], [1.115, 1.322, 7.642], [5.359, 9.794, 10.073], [2.792, 3.655, 7.476], [5.012, 0.698, 7.812], [2.661, 8.774, 8.538], [3.067, 4.83, 5.081], [4.371, 3.632, 12.01], [8.626, 5.834, 8.777], [4.923, 0.863, 17.266], [4.817, 5.998, 17.015], [3.136, 2.158, 22.752], [3.728, 9.023, 16.628], [4.695, 9.663, 18.51], [6.423, 8.678, 18.347], [8.386, 8.555, 22.325], [3.134, 5.969, 21.23], [1.385, 8.556, 22.328], [1.386, 3.305, 22.327], [8.386, 7.082, 20.937], [10.187, 0.403, 18.996], [1.385, 9.807, 20.743], [1.57, 0.137, 17.116], [1.386, 1.834, 20.937], [6.637, 7.41, 22.751], [1.386, 4.557, 20.745], [3.18, 7.058, 17.285], [10.133, 9.849, 22.698], [2.624, 7.205, 15.166], [3.467, 3.386, 18.507], [1.178, 7.953, 17.221], [10.134, 2.158, 22.751], [8.762, 2.716, 17.654], [4.886, 8.555, 22.328], [8.384, 1.833, 20.937], [6.838, 1.73, 17.247], [6.635, 5.969, 21.229], [1.101, 2.629, 17.822], [6.374, 3.522, 17.949], [6.709, 5.716, 19.185], [8.398, 5.684, 16.914], [3.135, 7.409, 22.753], [9.682, 8.396, 18.485], [6.634, 0.72, 21.227], [10.135, 7.408, 22.753], [6.734, 0.693, 19.108], [3.088, 0.471, 19.157], [4.883, 4.555, 20.746], [1.184, 9.378, 18.728], [8.385, 9.806, 20.741], [1.835, 9.116, 15.589], [4.883, 9.805, 20.744], [7.748, 0.03, 13.939], [3.133, 9.85, 22.701], [3.135, 0.72, 21.228], [1.386, 7.083, 20.938], [10.135, 0.72, 21.226], [6.635, 2.159, 22.752], [6.635, 4.601, 22.703], [8.311, 8.193, 15.555], [10.189, 5.308, 18.964], [8.385, 3.305, 22.328], [4.886, 1.833, 20.938], [1.858, 5.342, 16.845], [4.885, 7.082, 20.941], [8.383, 4.556, 20.744], [3.132, 4.6, 22.704], [8.281, 4.547, 18.493], [10.136, 5.97, 21.228], [8.101, 9.636, 18.665], [10.586, 2.405, 15.284], [8.315, 0.284, 16.988], [3.026, 1.736, 17.554], [4.987, 4.818, 18.584], [10.135, 4.598, 22.701], [3.104, 8.405, 18.928], [10.159, 1.302, 16.992], [6.636, 9.851, 22.7], [1.528, 4.434, 18.6], [9.57, 7.247, 16.697], [4.885, 3.305, 22.329], [1.351, 4.375, 14.198], [10.276, 2.942, 13.518], [8.989, 9.435, 14.491], [2.595, 10.216, 14.152], [9.961, 6.324, 12.998], [10.411, 9.943, 15.44], [7.814, 3.872, 11.8], [3.085, 5.815, 19.085], [4.673, 0.413, 14.991], [1.782, 2.826, 14.852], [1.422, 10.216, 11.836], [10.264, 3.935, 12.035], [1.518, 5.817, 15.169], [10.525, 6.665, 15.076], [1.363, 1.958, 13.232], [6.842, 6.404, 15.07]]}, "run_times": ["melt and quench of 2 cells with the learned potential PET-MAD, 64 runs (160 atoms): 2,497 to 6,176 s each on 4 vCPUs (AMD EPYC, Intel Xeon).", "r²SCAN relaxation, 125 runs (160 atoms): 102 to 936 s each on 16 vCPUs (AMD EPYC, Intel Xeon).", "HSE06 single point, 4 runs (160 atoms): 386 to 855 s each on 16 vCPUs (AMD EPYC, Intel Xeon)."]}